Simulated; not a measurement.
{"series": "Core levels after a step on several surfaces: SiH₂(NEt₂)₂ binds at X–H and loses NEt₂ as HNEt₂", "what_changes": "the surface", "about": "These values are gathered from the members' own records, and the series may have further members that aren't given here. A pair of members is compared in the methods that have both. The methods disagree on it if two put it in opposite orders, each by more than any stated margin, and it's otherwise too close to tell if one is within that margin. Signs are counted likewise. A percentage is null where the mean size is within the margin. Agreement between methods doesn't show that they're right.", "quantities": [{"quantity": "Si 2p3/2 binding energy from the clean face's vacuum level, in eV", "methods_and_checks": ["Plane-wave PAW DFT in VASP 6.6.1, as the difference of total energies with and without a core hole, corrected on a surface for the hole's periodic images. Each functional takes the same structure, which r²SCAN+rVV10 in our DFT code relaxed, mostly from a learned potential's proposal. Each element's binding energies are tied to one measured line, so the functionals' agreement on their size shows little, and it's their changes between members that test them. The runs have a frozen core, and on our test molecules r²SCAN's 2p shifts of Al, Si, P and S were on average 6 to 7% larger than all-electron PySCF's, by up to 0.6 eV, and some metals' were off by as large a share or more. A small shift whose initial- and final-state parts nearly cancel can be off by a larger one. A member with unlike atoms of an element gives the sort that its note names. Unless the quantity names an element, that atom can be of another element from one member to the next, as the one that binds comes first. Outside metals each face has its own zero, its vacuum level, so a change of binding energy between faces includes that of their potentials, and spectra wouldn't show it as it stands. Members can differ in their site and coverage, and their own records have the known errors."], "members": [{"member": "Ge(100)-(2×1), with one H on each dimer atom", "note": "2p3/2 of Si in C4H12NSi, bonded to 2 H and N, and to Ge of the surface; its sort is unchecked against measurements", "r²SCAN": 104.94, "HSE06": 104.95, "PBEsol": 104.91}, {"member": "Ge(100)-(2×1), with one OH and one H on each dimer, and every OH on the same side of the row", "note": "2p3/2 of Si in C4H12NSi, bonded to 2 H and N, and to O of the surface; its sort is unchecked against measurements", "r²SCAN": 105.87, "HSE06": 105.91, "PBEsol": 105.76}, {"member": "Si(100)-(2×1), with one H on each dimer atom", "note": "2p3/2 of Si in C4H12NSi, bonded to 2 H and N, and to Si of the surface; its sort is unchecked against measurements", "r²SCAN": 104.92, "HSE06": 104.94, "PBEsol": 104.9}, {"member": "Si(100)-(2×1), with one OH and one H on each dimer, and every OH on the same side of the row", "note": "2p3/2 of Si in C4H12NSi, bonded to 2 H and N, and to O of the surface; its sort is unchecked against measurements", "r²SCAN": 106.11, "HSE06": 106.15, "PBEsol": 105.98}, {"member": "Si₀.₅Ge₀.₅(100)-(2×1), with one H on each dimer atom", "note": "2p3/2 of Si in C4H12NSi, bonded to 2 H and N, and to Si of the surface; its sort is unchecked against measurements", "r²SCAN": 104.88, "HSE06": 104.91, "PBEsol": 104.86}, {"member": "amorphous SiO₂ with 4.1 OH per nm²", "note": "2p3/2 of Si in C4H12NSi, bonded to 2 H and N, and to O of the surface; its sort is unchecked against measurements", "r²SCAN": 107.44, "HSE06": 107.48, "PBEsol": 107.32}, {"member": "chlorinated α-Al₂O₃(0001), with 5.1 terminal Cl and 5.1 bridging OH per nm²", "note": "2p3/2 of Si in C4H12NSi, bonded to 2 H and N, and to 3 O of the surface; its sort is unchecked against measurements", "r²SCAN": 108.6, "HSE06": 108.69, "PBEsol": 108.29}, {"member": "hydroxylated anatase TiO₂(001), with 4.7 terminal OH per nm²", "note": "2p3/2 of Si in C4H12NSi, bonded to 2 H and N, and to O of the surface; its sort is unchecked against measurements", "r²SCAN": 106.31, "HSE06": 106.37, "PBEsol": 106.2}, {"member": "hydroxylated bixbyite In₂O₃(111), with 3.4 bridging OH per nm²", "note": "2p3/2 of Si in C4H12NSi, bonded to 2 H and N, and to O of the surface; its sort is unchecked against measurements", "r²SCAN": 105.24, "HSE06": 105.27, "PBEsol": 105.16}, {"member": "hydroxylated monoclinic HfO₂(-111), with 2.3 terminal OH and 2.3 bridging OH per nm²", "note": "2p3/2 of Si in C4H12NSi, bonded to 2 H and N, and to O of the surface; its sort is unchecked against measurements", "r²SCAN": 106.17, "HSE06": 106.22, "PBEsol": 106.06}, {"member": "hydroxylated monoclinic HfO₂(-111), with 2.3 terminal OH, 2.3 bridging OH and 2.3 H₂O per nm²", "note": "2p3/2 of Si in C4H12NSi, bonded to 2 H and N, and to O of the surface; its own record has a doubt; its sort is unchecked against measurements", "r²SCAN": 105.88, "HSE06": 105.94, "PBEsol": 105.78}, {"member": "hydroxylated monoclinic ZrO₂(-111), with 4.5 bridging OH per nm²", "note": "2p3/2 of Si in C4H12NSi, bonded to 2 H and N, and to O of the surface; its sort is unchecked against measurements", "r²SCAN": 106.11, "HSE06": 106.17, "PBEsol": 106.01}, {"member": "hydroxylated wurtzite ZnO(10-10), with 3.0 terminal OH, 3.0 bridging OH and 3.0 H₂O per nm²", "note": "2p3/2 of Si in C4H12NSi, bonded to 2 H and N, and to O of the surface; its sort is unchecked against measurements", "r²SCAN": 105.45, "HSE06": 105.53, "PBEsol": 105.31}, {"member": "hydroxylated α-Al₂O₃(0001), with 15.3 bridging OH per nm²", "note": "2p3/2 of Si in C4H12NSi, bonded to 2 H and N, and to O of the surface; its sort is unchecked against measurements", "r²SCAN": 105.53, "HSE06": 105.55, "PBEsol": 105.43}, {"member": "α-cristobalite SiO₂(101) with 4.9 single silanols per nm²", "note": "2p3/2 of Si in C4H12NSi, bonded to 2 H and N, and to O of the surface; its sort is unchecked against measurements", "r²SCAN": 107.43, "HSE06": 107.47, "PBEsol": 107.31}, {"member": "β-Si₃N₄(0001) with 6.0 NH₂ and 6.0 NH per nm²", "note": "2p3/2 of Si in C4H12NSi, bonded to 2 H and N, and to N of the surface; its sort is unchecked against measurements", "r²SCAN": 105.02, "HSE06": 105.05, "PBEsol": 104.93}], "agreement": {"margin": 0.1, "all methods": {"on_each_member's_sign": {"agree": 16, "disagree": 0}, "on_each_pair's_order": {"agree": 108, "disagree": 0, "too_close_to_tell": 12}}, "HSE06 against r²SCAN": {"on_each_member's_sign": {"agree": 16, "disagree": 0}, "on_each_pair's_order": {"agree": 109, "disagree": 0, "too_close_to_tell": 11}, "mean_difference": 0.0438, "mean_absolute_difference_as_percent_of_the_mean_size": 0.0, "mean_absolute_difference_in_changes_between_members_as_percent_of_their_mean_size": 2.2}, "PBEsol against r²SCAN": {"on_each_member's_sign": {"agree": 16, "disagree": 0}, "on_each_pair's_order": {"agree": 108, "disagree": 0, "too_close_to_tell": 12}, "mean_difference": -0.106, "mean_absolute_difference_as_percent_of_the_mean_size": 0.1, "mean_absolute_difference_in_changes_between_members_as_percent_of_their_mean_size": 5.5}}}, {"quantity": "N 1s binding energy from the clean face's vacuum level, in eV", "methods_and_checks": ["Plane-wave PAW DFT in VASP 6.6.1, as the difference of total energies with and without a core hole, corrected on a surface for the hole's periodic images. Each functional takes the same structure, which r²SCAN+rVV10 in our DFT code relaxed, mostly from a learned potential's proposal. Each element's binding energies are tied to one measured line, so the functionals' agreement on their size shows little, and it's their changes between members that test them. The runs have a frozen core, and on our test molecules r²SCAN's 2p shifts of Al, Si, P and S were on average 6 to 7% larger than all-electron PySCF's, by up to 0.6 eV, and some metals' were off by as large a share or more. A small shift whose initial- and final-state parts nearly cancel can be off by a larger one. A member with unlike atoms of an element gives the sort that its note names. Unless the quantity names an element, that atom can be of another element from one member to the next, as the one that binds comes first. Outside metals each face has its own zero, its vacuum level, so a change of binding energy between faces includes that of their potentials, and spectra wouldn't show it as it stands. Members can differ in their site and coverage, and their own records have the known errors."], "members": [{"member": "Ge(100)-(2×1), with one H on each dimer atom", "note": "1s of N in C4H12NSi, bonded to 2 C and Si; its sort is unchecked against measurements", "r²SCAN": 402.83, "HSE06": 402.81, "PBEsol": 402.96}, {"member": "Ge(100)-(2×1), with one OH and one H on each dimer, and every OH on the same side of the row", "note": "1s of N in C4H12NSi, bonded to 2 C and Si; its sort is unchecked against measurements", "r²SCAN": 403.26, "HSE06": 403.31, "PBEsol": 403.4}, {"member": "Si(100)-(2×1), with one H on each dimer atom", "note": "1s of N in C4H12NSi, bonded to 2 C and Si; its sort is unchecked against measurements", "r²SCAN": 402.8, "HSE06": 402.79, "PBEsol": 402.94}, {"member": "Si(100)-(2×1), with one OH and one H on each dimer, and every OH on the same side of the row", "note": "1s of N in C4H12NSi, bonded to 2 C and Si; its sort is unchecked against measurements", "r²SCAN": 403.44, "HSE06": 403.5, "PBEsol": 403.57}, {"member": "Si₀.₅Ge₀.₅(100)-(2×1), with one H on each dimer atom", "note": "1s of N in C4H12NSi, bonded to 2 C and Si; its sort is unchecked against measurements", "r²SCAN": 402.76, "HSE06": 402.75, "PBEsol": 402.9}, {"member": "amorphous SiO₂ with 4.1 OH per nm²", "note": "1s of N in C4H12NSi, bonded to 2 C and Si; its sort is unchecked against measurements", "r²SCAN": 404.36, "HSE06": 404.42, "PBEsol": 404.49}, {"member": "chlorinated α-Al₂O₃(0001), with 5.1 terminal Cl and 5.1 bridging OH per nm²", "note": "1s of N in C4H12NSi, bonded to 2 C and Si, and to Al of the surface; its sort is unchecked against measurements", "r²SCAN": 405.3, "HSE06": 405.41, "PBEsol": 405.35}, {"member": "hydroxylated anatase TiO₂(001), with 4.7 terminal OH per nm²", "note": "1s of N in C4H12NSi, bonded to 2 C and Si; its sort is unchecked against measurements", "r²SCAN": 403.35, "HSE06": 403.4, "PBEsol": 403.49}, {"member": "hydroxylated bixbyite In₂O₃(111), with 3.4 bridging OH per nm²", "note": "1s of N in C4H12NSi, bonded to 2 C and Si, and to In of the surface; its sort is unchecked against measurements", "r²SCAN": 403.08, "HSE06": 403.14, "PBEsol": 403.22}, {"member": "hydroxylated monoclinic HfO₂(-111), with 2.3 terminal OH and 2.3 bridging OH per nm²", "note": "1s of N in C4H12NSi, bonded to 2 C and Si, and to Hf of the surface; its sort is unchecked against measurements", "r²SCAN": 403.75, "HSE06": 403.84, "PBEsol": 403.87}, {"member": "hydroxylated monoclinic HfO₂(-111), with 2.3 terminal OH, 2.3 bridging OH and 2.3 H₂O per nm²", "note": "1s of N in C4H12NSi, bonded to 2 C and Si, and to Hf of the surface; its own record has a doubt; its sort is unchecked against measurements", "r²SCAN": 403.52, "HSE06": 403.61, "PBEsol": 403.63}, {"member": "hydroxylated monoclinic ZrO₂(-111), with 4.5 bridging OH per nm²", "note": "1s of N in C4H12NSi, bonded to 2 C and Si, and to Zr of the surface; its sort is unchecked against measurements", "r²SCAN": 403.54, "HSE06": 403.61, "PBEsol": 403.67}, {"member": "hydroxylated wurtzite ZnO(10-10), with 3.0 terminal OH, 3.0 bridging OH and 3.0 H₂O per nm²", "note": "1s of N in C4H12NSi, bonded to 2 C and Si; its sort is unchecked against measurements", "r²SCAN": 402.72, "HSE06": 402.81, "PBEsol": 402.82}, {"member": "hydroxylated α-Al₂O₃(0001), with 15.3 bridging OH per nm²", "note": "1s of N in C4H12NSi, bonded to 2 C and Si; its sort is unchecked against measurements", "r²SCAN": 402.79, "HSE06": 402.83, "PBEsol": 402.95}, {"member": "α-cristobalite SiO₂(101) with 4.9 single silanols per nm²", "note": "1s of N in C4H12NSi, bonded to 2 C and Si; its sort is unchecked against measurements", "r²SCAN": 404.42, "HSE06": 404.49, "PBEsol": 404.58}, {"member": "β-Si₃N₄(0001) with 6.0 NH₂ and 6.0 NH per nm²", "note": "1s of N in C4H12NSi, bonded to 2 C and Si; its sort is unchecked against measurements", "r²SCAN": 402.53, "HSE06": 402.55, "PBEsol": 402.65}], "agreement": {"margin": 0.1, "all methods": {"on_each_member's_sign": {"agree": 16, "disagree": 0}, "on_each_pair's_order": {"agree": 104, "disagree": 0, "too_close_to_tell": 16}}, "HSE06 against r²SCAN": {"on_each_member's_sign": {"agree": 16, "disagree": 0}, "on_each_pair's_order": {"agree": 104, "disagree": 0, "too_close_to_tell": 16}, "mean_difference": 0.0512, "mean_absolute_difference_as_percent_of_the_mean_size": 0.0, "mean_absolute_difference_in_changes_between_members_as_percent_of_their_mean_size": 5.3}, "PBEsol against r²SCAN": {"on_each_member's_sign": {"agree": 16, "disagree": 0}, "on_each_pair's_order": {"agree": 105, "disagree": 0, "too_close_to_tell": 15}, "mean_difference": 0.127, "mean_absolute_difference_as_percent_of_the_mean_size": 0.0, "mean_absolute_difference_in_changes_between_members_as_percent_of_their_mean_size": 3.2}}}, {"quantity": "C 1s binding energy from the clean face's vacuum level, in eV", "methods_and_checks": ["Plane-wave PAW DFT in VASP 6.6.1, as the difference of total energies with and without a core hole, corrected on a surface for the hole's periodic images. Each functional takes the same structure, which r²SCAN+rVV10 in our DFT code relaxed, mostly from a learned potential's proposal. Each element's binding energies are tied to one measured line, so the functionals' agreement on their size shows little, and it's their changes between members that test them. The runs have a frozen core, and on our test molecules r²SCAN's 2p shifts of Al, Si, P and S were on average 6 to 7% larger than all-electron PySCF's, by up to 0.6 eV, and some metals' were off by as large a share or more. A small shift whose initial- and final-state parts nearly cancel can be off by a larger one. A member with unlike atoms of an element gives the sort that its note names. Unless the quantity names an element, that atom can be of another element from one member to the next, as the one that binds comes first. Outside metals each face has its own zero, its vacuum level, so a change of binding energy between faces includes that of their potentials, and spectra wouldn't show it as it stands. Members can differ in their site and coverage, and their own records have the known errors."], "members": [{"member": "Ge(100)-(2×1), with one H on each dimer atom", "note": "1s of C in C4H12NSi, bonded to 2 H, N and C; its sort is unchecked against measurements", "r²SCAN": 290.53, "HSE06": 290.53, "PBEsol": 290.52}, {"member": "Ge(100)-(2×1), with one OH and one H on each dimer, and every OH on the same side of the row", "note": "1s of C in C4H12NSi, bonded to 2 H, N and C; its sort is unchecked against measurements", "r²SCAN": 290.5, "HSE06": 290.54, "PBEsol": 290.49}, {"member": "Si(100)-(2×1), with one H on each dimer atom", "note": "1s of C in C4H12NSi, bonded to 2 H, N and C; its sort is unchecked against measurements", "r²SCAN": 290.53, "HSE06": 290.53, "PBEsol": 290.52}, {"member": "Si(100)-(2×1), with one OH and one H on each dimer, and every OH on the same side of the row", "note": "1s of C in C4H12NSi, bonded to 2 H, N and C; its sort is unchecked against measurements", "r²SCAN": 290.6, "HSE06": 290.64, "PBEsol": 290.57}, {"member": "Si₀.₅Ge₀.₅(100)-(2×1), with one H on each dimer atom", "note": "1s of C in C4H12NSi, bonded to 2 H, N and C; its sort is unchecked against measurements", "r²SCAN": 290.5, "HSE06": 290.5, "PBEsol": 290.49}, {"member": "amorphous SiO₂ with 4.1 OH per nm²", "note": "1s of C in C4H12NSi, bonded to 2 H, N and C; its sort is unchecked against measurements", "r²SCAN": 291.14, "HSE06": 291.18, "PBEsol": 291.11}, {"member": "chlorinated α-Al₂O₃(0001), with 5.1 terminal Cl and 5.1 bridging OH per nm²", "note": "1s of C in C4H12NSi, bonded to 2 H, N and C; its sort is unchecked against measurements", "r²SCAN": 291.77, "HSE06": 291.82, "PBEsol": 291.67}, {"member": "hydroxylated anatase TiO₂(001), with 4.7 terminal OH per nm²", "note": "1s of C in C4H12NSi, bonded to 2 H, N and C; its sort is unchecked against measurements", "r²SCAN": 290.62, "HSE06": 290.67, "PBEsol": 290.6}, {"member": "hydroxylated bixbyite In₂O₃(111), with 3.4 bridging OH per nm²", "note": "1s of C in C4H12NSi, bonded to 2 H, N and C; its sort is unchecked against measurements", "r²SCAN": 289.99, "HSE06": 290.03, "PBEsol": 290.0}, {"member": "hydroxylated monoclinic HfO₂(-111), with 2.3 terminal OH and 2.3 bridging OH per nm²", "note": "1s of C in C4H12NSi, bonded to 2 H, N and C; its sort is unchecked against measurements", "r²SCAN": 290.42, "HSE06": 290.47, "PBEsol": 290.4}, {"member": "hydroxylated monoclinic HfO₂(-111), with 2.3 terminal OH, 2.3 bridging OH and 2.3 H₂O per nm²", "note": "1s of C in C4H12NSi, bonded to 2 H, N and C; the mean of 1 at 290.22 and 1 at 290.74 in r²SCAN; its own record has a doubt; its sort is unchecked against measurements", "r²SCAN": 290.48, "HSE06": 290.54, "PBEsol": 290.46}, {"member": "hydroxylated monoclinic ZrO₂(-111), with 4.5 bridging OH per nm²", "note": "1s of C in C4H12NSi, bonded to 2 H, N and C; its sort is unchecked against measurements", "r²SCAN": 290.69, "HSE06": 290.74, "PBEsol": 290.68}, {"member": "hydroxylated wurtzite ZnO(10-10), with 3.0 terminal OH, 3.0 bridging OH and 3.0 H₂O per nm²", "note": "1s of C in C4H12NSi, bonded to 2 H, N and C; its sort is unchecked against measurements", "r²SCAN": 290.08, "HSE06": 290.18, "PBEsol": 290.03}, {"member": "hydroxylated α-Al₂O₃(0001), with 15.3 bridging OH per nm²", "note": "1s of C in C4H12NSi, bonded to 2 H, N and C; its sort is unchecked against measurements", "r²SCAN": 290.14, "HSE06": 290.17, "PBEsol": 290.13}, {"member": "α-cristobalite SiO₂(101) with 4.9 single silanols per nm²", "note": "1s of C in C4H12NSi, bonded to 2 H, N and C; its sort is unchecked against measurements", "r²SCAN": 291.27, "HSE06": 291.31, "PBEsol": 291.26}, {"member": "β-Si₃N₄(0001) with 6.0 NH₂ and 6.0 NH per nm²", "note": "1s of C in C4H12NSi, bonded to 2 H, N and C; its sort is unchecked against measurements", "r²SCAN": 289.96, "HSE06": 289.99, "PBEsol": 289.95}], "agreement": {"margin": 0.1, "all methods": {"on_each_member's_sign": {"agree": 16, "disagree": 0}, "on_each_pair's_order": {"agree": 91, "disagree": 0, "too_close_to_tell": 29}}, "HSE06 against r²SCAN": {"on_each_member's_sign": {"agree": 16, "disagree": 0}, "on_each_pair's_order": {"agree": 92, "disagree": 0, "too_close_to_tell": 28}, "mean_difference": 0.0388, "mean_absolute_difference_as_percent_of_the_mean_size": 0.0, "mean_absolute_difference_in_changes_between_members_as_percent_of_their_mean_size": 5.1}, "PBEsol against r²SCAN": {"on_each_member's_sign": {"agree": 16, "disagree": 0}, "on_each_pair's_order": {"agree": 94, "disagree": 0, "too_close_to_tell": 26}, "mean_difference": -0.0212, "mean_absolute_difference_as_percent_of_the_mean_size": 0.0, "mean_absolute_difference_in_changes_between_members_as_percent_of_their_mean_size": 4.4}}}, {"quantity": "shift from the substrate's own line, of a surface atom that the species has changed, in eV", "methods_and_checks": ["Plane-wave PAW DFT in VASP 6.6.1, as the difference of total energies with and without a core hole, corrected on a surface for the hole's periodic images. Each functional takes the same structure, which r²SCAN+rVV10 in our DFT code relaxed, mostly from a learned potential's proposal. Each element's binding energies are tied to one measured line, so the functionals' agreement on their size shows little, and it's their changes between members that test them. The runs have a frozen core, and on our test molecules r²SCAN's 2p shifts of Al, Si, P and S were on average 6 to 7% larger than all-electron PySCF's, by up to 0.6 eV, and some metals' were off by as large a share or more. A small shift whose initial- and final-state parts nearly cancel can be off by a larger one. A member with unlike atoms of an element gives the sort that its note names. Unless the quantity names an element, that atom can be of another element from one member to the next, as the one that binds comes first. Outside metals each face has its own zero, its vacuum level, so a change of binding energy between faces includes that of their potentials, and spectra wouldn't show it as it stands. Members can differ in their site and coverage, and their own records have the known errors."], "members": [{"member": "Ge(100)-(2×1), with one H on each dimer atom", "note": "3d5/2 of surface Ge bonded to 3 Ge, and to Si of the species; its sort is unchecked against measurements", "r²SCAN": -0.14, "HSE06": -0.12, "PBEsol": -0.15}, {"member": "Si(100)-(2×1), with one H on each dimer atom", "note": "2p3/2 of surface Si bonded to 3 Si, and to Si of the species; its sort is unchecked against measurements", "r²SCAN": -0.09, "HSE06": -0.08, "PBEsol": -0.09}, {"member": "Si₀.₅Ge₀.₅(100)-(2×1), with one H on each dimer atom", "note": "2p3/2 of surface Si bonded to 3 Ge, and to Si of the species; its sort is unchecked against measurements", "r²SCAN": -0.14, "HSE06": -0.12, "PBEsol": -0.14}, {"member": "TiN(111), with a full layer of NH in the places of the next N", "note": "1s of surface N bonded to 3 Ti, and to Si of the species; its sort is unchecked against measurements", "r²SCAN": -0.79, "RPBE": -0.82, "PBEsol": -0.84}, {"member": "amorphous SiO₂ with 4.1 OH per nm²", "note": "1s of surface O bonded to Si, and to Si of the species; its sort is unchecked against measurements", "r²SCAN": -0.08, "HSE06": -0.09, "PBEsol": -0.04}, {"member": "chlorinated α-Al₂O₃(0001), with 5.1 terminal Cl and 5.1 bridging OH per nm²", "note": "1s of surface O bonded to 3 Al, and to Si of the species; the mean of 2 at 0.36 and 1 at 0.76 in r²SCAN; its sort is unchecked against measurements", "r²SCAN": 0.49, "HSE06": 0.5, "PBEsol": 0.48}, {"member": "hydroxylated anatase TiO₂(001), with 4.7 terminal OH per nm²", "note": "1s of surface O bonded to Ti, and to Si of the species; its sort is unchecked against measurements", "r²SCAN": 0.63, "HSE06": 0.53, "PBEsol": 0.64}, {"member": "hydroxylated bixbyite In₂O₃(111), with 3.4 bridging OH per nm²", "note": "3d5/2 of surface In bonded to 5 O, and to N of the species; its sort is unchecked against measurements", "r²SCAN": 0.2, "HSE06": 0.21, "PBEsol": 0.18}, {"member": "hydroxylated monoclinic HfO₂(-111), with 2.3 terminal OH and 2.3 bridging OH per nm²", "note": "4f7/2 of surface Hf bonded to 6 O, and to N of the species; its sort is unchecked against measurements", "r²SCAN": 0.2, "HSE06": 0.23, "PBEsol": 0.18}, {"member": "hydroxylated monoclinic HfO₂(-111), with 2.3 terminal OH, 2.3 bridging OH and 2.3 H₂O per nm²", "note": "4f7/2 of surface Hf bonded to 6 O, and to N of the species; its own record has a doubt; its sort is unchecked against measurements", "r²SCAN": 0.35, "HSE06": 0.39, "PBEsol": 0.32}, {"member": "hydroxylated monoclinic ZrO₂(-111), with 4.5 bridging OH per nm²", "note": "3d5/2 of surface Zr bonded to 7 O, and to N of the species; its sort is unchecked against measurements", "r²SCAN": 0.39, "HSE06": 0.44, "PBEsol": 0.35}, {"member": "hydroxylated wurtzite ZnO(10-10), with 3.0 terminal OH, 3.0 bridging OH and 3.0 H₂O per nm²", "note": "1s of surface O bonded to Zn, and to Si of the species; its sort is unchecked against measurements", "r²SCAN": 0.3, "HSE06": 0.29, "PBEsol": 0.27}, {"member": "hydroxylated α-Al₂O₃(0001), with 15.3 bridging OH per nm²", "note": "1s of surface O bonded to 2 Al, and to Si of the species; its sort is unchecked against measurements", "r²SCAN": 0.93, "HSE06": 0.92, "PBEsol": 0.89}, {"member": "α-cristobalite SiO₂(101) with 4.9 single silanols per nm²", "note": "1s of surface O bonded to Si, and to Si of the species; its sort is unchecked against measurements", "r²SCAN": -0.02, "HSE06": -0.05, "PBEsol": 0.0}, {"member": "β-Si₃N₄(0001) with 6.0 NH₂ and 6.0 NH per nm²", "note": "1s of surface N bonded to H and Si, and to Si of the species; its sort is unchecked against measurements", "r²SCAN": 1.0, "HSE06": 0.98, "PBEsol": 0.94}], "agreement": {"margin": 0.1, "all methods": {"on_each_member's_sign": {"agree": 12, "disagree": 0, "too_close_to_tell": 3}, "on_each_pair's_order": {"agree": 85, "disagree": 0, "too_close_to_tell": 20}}, "PBEsol against r²SCAN": {"on_each_member's_sign": {"agree": 12, "disagree": 0, "too_close_to_tell": 3}, "on_each_pair's_order": {"agree": 89, "disagree": 0, "too_close_to_tell": 16}, "mean_difference": -0.016, "mean_absolute_difference_as_percent_of_the_mean_size": 6.6, "mean_absolute_difference_in_changes_between_members_as_percent_of_their_mean_size": 6.1}, "HSE06 against r²SCAN": {"on_each_member's_sign": {"agree": 11, "disagree": 0, "too_close_to_tell": 3}, "on_each_pair's_order": {"agree": 71, "disagree": 0, "too_close_to_tell": 20}, "mean_difference": 0.000714, "mean_absolute_difference_as_percent_of_the_mean_size": 7.5, "mean_absolute_difference_in_changes_between_members_as_percent_of_their_mean_size": 9.1}}}]}